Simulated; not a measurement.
{"formula": "CuS", "space_group": "P6_3mc", "property": "band gap", "method": {"name": "HSE06, without phonons or spin–orbit coupling", "program": "dft", "known_error": "In our tests HSE06 closed several narrow gaps, of up to 0.3 eV, and an optical one of 0.75 eV. A zero can also be false where the real crystal has a lower symmetry."}, "notes": ["The calculation keeps the crystal's symmetry, so it could miss a gap that needs orbitals or charges to order, or atoms to pair."], "caution": "The crystal's structure or ground state is in some doubt; see the notes after the results.", "values": {"band_gap_eV": 0.0}, "structure": {"cell": {"a": 3.586, "c": 6.185}, "sites": [["Cu", "2b", "1/3", "2/3", 0], ["S", "2b", "1/3", "2/3", 0.3607]], "relaxed_in": "r²SCAN", "starting_structure": "a calculated one from the Alexandria database"}, "ground_state": {"method": "r²SCAN", "program": "dft", "energy_above_hull_meV_per_atom": 32, "band_gap_eV": 0.0, "magnetic_order": "none"}, "notes_on_the_results": {"notes": ["The remaining notes are on the crystal's structure and ground state.", "The crystal lies 32 meV per atom above another structure of this formula, one from our own calculations in space group R-3m.", "Another structure of this formula, a measured one (COD 9009723) in space group P6_3/mmc, lies 24 meV per atom below the crystal."]}, "run_times": {"this_property": ["HSE06 single point with band energies (4 atoms, 320 k-points, bands at 6 k-points): 29 s on 16 vCPUs (Intel Xeon).", "HSE06 single point (4 atoms, 320 k-points): 12 s on 16 vCPUs (Intel Xeon).", "Together these used 11 vCPU-minutes."]}}